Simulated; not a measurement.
{"subject": "A step of wet etching: the Si–Ge bond of Si(GeH₃)₂(OH)–GeH₃, attacked in water by NH₂O⁻, with 3 further water molecules", "context": "The cluster is a free molecule that stands for one site of SiGe, with no lattice to hold it. The etchant is met in alkalis with hydroxylamine. Clusters and etchants are crossed systematically, so this needn't be a workable etch, and one step's rate isn't a film's etch rate.", "cluster_smiles": "O[Si:1]([GeH3])([GeH3])[GeH3:2]", "etchant_smiles": "[O-:3]N", "numbered_atoms": "1 is the centre, 2 leaves it, and 3 or an atom like it attacks. Protons on N, O, S and halogens are free to move, so the names are of the starting forms.", "total_charge": -1, "method": {"search": "A learned potential (OrbMol-v2), with a correction for the solvent that we fitted to DFT, searched at random for the complexes, intermediates and saddles, with protons passing directly or by way of the other molecules. It kept only paths on which the named etchant breaks the named bond, though a water may bind the centre too, and which leave the cluster's other bonds whole. So an attack by another of the molecules, on another bond or on a capping group may be faster. Most of that search ran on a quicker network that we taught to copy the potential, which then refined the lowest. All structures are closed shells, so no path by way of radicals, or of the solid's own electrons and holes, was searched.", "structures_and_vibrations": "B3LYP-D4 in PySCF, in a C-PCM continuum of water with SMD's radii (but at least 2 Å for metals), then converged the lowest candidates, followed each saddle downhill to both its ends by relaxations in short steps, and gave the vibrations, by differences of its forces. Its basis is def2-SVP on H to F, and def2-TZVP on heavier atoms without the main groups' f functions, with diffuse functions on N, chalcogens and halogens. Every structure, vibration and energy here is from DFT or beyond. ", "energies": "Final energies are single points by PySCF, in the def2-TZVPD basis with density fitting, in SMD's continuum of water at 25 °C, with SMD18's radii for Br and I and at least 2 Å for each metal. Elements past Kr have def2's scalar-relativistic core potentials, and there is no other relativity, no spin–orbit coupling and no counterpoise correction. The second continuum is C-PCM, with 1.2 times the van der Waals radii (1.32 Å for H, and at least 2.4 Å for metals) and no surface tensions. The values in a vacuum are on the same structures. There most ions with two or more negative charges don't bind their last electrons, which only the basis holds in. CCSD(T) is a composite estimate of its basis limit in a vacuum, with ωB97M-V's solvation energy added: Hartree–Fock in quadruple zeta, MP2's correlation extrapolated from triple and quadruple zeta (both by PySCF), and Psi4's DLPNO-CCSD(T) less its local MP2 in triple zeta, with its normal cut-offs, but for a tight one on pairs and looser ones on triples. The bases are jun-cc-pV(n+d)Z for H, B to F and Al to Cl, cc-pwCVnZ for the d block, and aug-cc-pwCVnZ less its highest diffuse shell for the heavier p block, with core potentials from Cu on. The d block's outer cores and the heavier p block's d shells are correlated, and other cores are frozen. On 14 small reactions of ours, the local approximation was 0.014 eV (0.6% of their mean size) from canonical CCSD(T) on average, and at most 0.04 eV (3%), and bound every complex a little too weakly.", "charges_and_bond_orders": "Charges, Wiberg's bond orders (both in intrinsic atomic orbitals) and frontier levels are ωB97M-V's in SMD. Atoms are numbered by their lines in that point's own structure, and angles are in degrees.", "free_energies": "A free energy adds to each method's energy the zero-point and thermal terms of a rigid rotor and harmonic oscillator, with Grimme's free-rotor entropy for soft modes, at 1 mol/L. Each state is the lowest arrangement that was found for it, with no symmetry number or entropy of conformers, so values are for one bond. Changes of conformer and of hydrogen bonds, the moves of protons away from an intermediate's centre or within the reactants' and products' complexes, and a metal's uptake of water are all taken to be fast.", "barriers_and_rates": "The barrier is the largest rise in free energy along the path, from the separate reactants, their complex, or any intermediate that is reached before that rise's top. B3LYP-D4, with estimated thermal terms, judges which minima off the path are so reached. But where such a minimum seemed deep enough to raise the barrier, and its way in lay within about 30 kJ/mol of that top, ωB97M-V at 25 °C settles it for all methods. Every method's barrier is along the path that is lowest by ωB97M-V, which needn't be its own lowest. Rates are Eyring's, with no tunnelling or recrossing. The continuum is that of pure water at 25 °C at every temperature, which is a rough stand-in for a hot or concentrated bath, and its own entropy is counted in the energy. Bringing molecules together costs a gas's entropy here, so a barrier from the separate reactants probably grows too fast with temperature, by roughly 15 kJ/mol in 100 K, and these rates give no reliable activation energy."}, "known_errors": "These calculations missed their check against measurements, in every method. On 31 measured rates of molecules in water, ωB97M-V's barriers are 13 kJ/mol (17%) off on average, which is over a hundredfold in rate. It orders 49 of 53 clearly different pairs of molecules' rates rightly, but its differences are about as far off as the measured ones are large. Against 19 etch rates of Si, Ge and their compounds, each taken as one site's barrier, it's 27 kJ/mol (30%) off, and orders only 16 of 21 clear pairs rightly, so it doesn't predict selectivities. Its 22 activation energies are 30 kJ/mol (51%) too low on average. No molecule tested an oxidation, fluoride's attack on Si, or any bond of Si or Ge but Si–O, and nothing tested HfO₂, ZrO₂, a low-k film or any III–V compound but AlN. For bonds of Ge, ωB97M-V rightly makes SiGe slower than Si in TMAH, but with a barrier 40 kJ/mol (46%) too high. That of Ge in H₂O₂ is 57 (83%) too high, which wrongly makes it slower than Si there, though it really etches far faster. In our own tests, three new searches in place of the one, with an earlier and less thorough way of following them up, moved 102 barriers by 4 kJ/mol (6%) on average, 13 of them by over 10, and by at most 26. Converging and vibrating the structures again in a triple-zeta basis on every atom moved 21 smaller cases' barriers by 1.2 kJ/mol (1.4%) on average, and by at most 4. The forces leave out the grid's response. Adding it, on a finer grid, moved 34 structures' free energies by 0.3 kJ/mol on average (0.4% of a typical barrier), and by at most 3.", "separate_reactants": {"about": "The zero of every level is the cluster alone at 1 mol/L, and the etchant together with its waters at 1 mol/L, each in the continuum. The etchant's waters are arranged as in a further search, for forms with fewer hydrogen bonds, whose softer vibrations lower the free energy. ", "cluster": {"centre": "Si2", "centre's_charge": 0.64, "centre's_neighbours": [{"atoms": "Si2–Ge5", "group": "GeH₃, which leaves", "length_ang": 2.399, "bond_order": 0.94, "charge": 0.19}, {"atoms": "Si2–O1", "group": "OH", "length_ang": 1.68, "bond_order": 0.74, "charge": -0.9, "hydrogen_bonds_accepted": 0, "angle_from_the_leaving_atom": 111}, {"atoms": "Si2–Ge3", "group": "GeH₃", "length_ang": 2.399, "bond_order": 0.94, "charge": 0.19, "angle_from_the_leaving_atom": 109}, {"atoms": "Si2–Ge4", "group": "GeH₃", "length_ang": 2.391, "bond_order": 0.97, "charge": 0.22, "angle_from_the_leaving_atom": 110}], "highest_filled_eV": -9.041, "lowest_empty_eV": 0.87}, "etchant_with_its_waters": {"molecules": "H₂NO⁻ + 3 H₂O", "highest_filled_eV": -8.154, "imaginary_modes_counted_as_real_per_cm": ["20i"]}}, "mechanism": "associative: the centre takes a new group, and the bond breaks afterwards", "lowest_path_found": [{"point": "the reactants' complex", "molecules": "Ge₃SiH₉O⁻ + H₃NO + 3 H₂O", "free_energy_at_25_C_kJ_per_mol": {"ωB97M-V": -16.8, "PBE0-D3(BJ)": -19.3, "r²SCAN-D4": -20.3, "LC-ωPBE-D3(BJ)": -15.1, "ωB97M-V in C-PCM": -21.0}, "energy_without_thermal_terms_by_ωB97M-V_kJ_per_mol": -90.8, "centre": "Si2", "centre's_charge": 0.69, "centre's_neighbours": [{"atoms": "Si2–Ge5", "group": "GeH₃, which leaves", "length_ang": 2.406, "bond_order": 0.92, "charge": 0.15}, {"atoms": "Si2–O1", "group": "O", "length_ang": 1.62, "bond_order": 0.9, "charge": -1.01, "hydrogen_bonds_accepted": 3, "angle_from_the_leaving_atom": 113}, {"atoms": "Si2–Ge3", "group": "GeH₃", "length_ang": 2.407, "bond_order": 0.92, "charge": 0.15, "angle_from_the_leaving_atom": 106}, {"atoms": "Si2–Ge4", "group": "GeH₃", "length_ang": 2.407, "bond_order": 0.92, "charge": 0.15, "angle_from_the_leaving_atom": 106}]}, {"point": "saddle 1", "what": "Between the two ends of its descents, Si2–O6 forms and H11 moves from N7 to O1.", "unstable_mode_per_cm": "109i", "that_mode_mostly_changes": ["Si2–O6"], "free_energy_at_25_C_kJ_per_mol": {"ωB97M-V": 23.2, "PBE0-D3(BJ)": 26.1, "r²SCAN-D4": 19.8, "LC-ωPBE-D3(BJ)": 29.5, "ωB97M-V in C-PCM": 17.2}, "energy_without_thermal_terms_by_ωB97M-V_kJ_per_mol": -55.5, "centre": "Si2", "centre's_charge": 0.71, "centre's_neighbours": [{"atoms": "Si2–Ge5", "group": "GeH₃, which leaves", "length_ang": 2.396, "bond_order": 0.92, "charge": 0.17}, {"atoms": "Si2–O1", "group": "OH", "length_ang": 1.676, "bond_order": 0.75, "charge": -0.9, "hydrogen_bonds_accepted": 1, "angle_from_the_leaving_atom": 122}, {"atoms": "Si2–Ge3", "group": "GeH₃", "length_ang": 2.393, "bond_order": 0.93, "charge": 0.19, "angle_from_the_leaving_atom": 112}, {"atoms": "Si2–Ge4", "group": "GeH₃", "length_ang": 2.436, "bond_order": 0.87, "charge": 0.11, "angle_from_the_leaving_atom": 100}, {"atoms": "Si2–O6", "group": "O(N)", "length_ang": 2.405, "bond_order": 0.16, "charge": -0.64, "hydrogen_bonds_accepted": 2, "angle_from_the_leaving_atom": 82}]}, {"point": "intermediate 1", "what": "an adduct", "molecules": "Ge₃SiH₁₂NO₂⁻ + 3 H₂O", "free_energy_at_25_C_kJ_per_mol": {"ωB97M-V": -3.5, "PBE0-D3(BJ)": 2.5, "r²SCAN-D4": -2.8, "LC-ωPBE-D3(BJ)": 11.6, "ωB97M-V in C-PCM": -11.3}, "energy_without_thermal_terms_by_ωB97M-V_kJ_per_mol": -81.8, "centre": "Si2", "centre's_charge": 0.87, "centre's_neighbours": [{"atoms": "Si2–Ge5", "group": "GeH₃, which leaves", "length_ang": 2.602, "bond_order": 0.67, "charge": -0.06}, {"atoms": "Si2–O1", "group": "OH", "length_ang": 1.713, "bond_order": 0.66, "charge": -0.86, "hydrogen_bonds_accepted": 1, "angle_from_the_leaving_atom": 90}, {"atoms": "Si2–Ge3", "group": "GeH₃", "length_ang": 2.411, "bond_order": 0.89, "charge": 0.14, "angle_from_the_leaving_atom": 88}, {"atoms": "Si2–Ge4", "group": "GeH₃", "length_ang": 2.411, "bond_order": 0.89, "charge": 0.13, "angle_from_the_leaving_atom": 90}, {"atoms": "Si2–O6", "group": "O(N)", "length_ang": 1.815, "bond_order": 0.48, "charge": -0.63, "hydrogen_bonds_accepted": 1, "angle_from_the_leaving_atom": 175}]}, {"point": "saddle 2", "what": "Between the two ends of its descents, Si2–Ge5 breaks.", "unstable_mode_per_cm": "26i", "that_mode_mostly_changes": ["Si2–Ge5"], "free_energy_at_25_C_kJ_per_mol": {"ωB97M-V": 1.7, "PBE0-D3(BJ)": 13.0, "r²SCAN-D4": 10.0, "LC-ωPBE-D3(BJ)": 24.6, "ωB97M-V in C-PCM": -9.4}, "energy_without_thermal_terms_by_ωB97M-V_kJ_per_mol": -73.1, "centre": "Si2", "centre's_charge": 1.04, "centre's_neighbours": [{"atoms": "Si2–Ge5", "group": "GeH₃, which leaves", "length_ang": 3.166, "bond_order": 0.25, "charge": -0.31}, {"atoms": "Si2–O1", "group": "OH", "length_ang": 1.681, "bond_order": 0.7, "charge": -0.87, "hydrogen_bonds_accepted": 1, "angle_from_the_leaving_atom": 81}, {"atoms": "Si2–Ge3", "group": "GeH₃", "length_ang": 2.385, "bond_order": 0.93, "charge": 0.18, "angle_from_the_leaving_atom": 80}, {"atoms": "Si2–Ge4", "group": "GeH₃", "length_ang": 2.388, "bond_order": 0.92, "charge": 0.15, "angle_from_the_leaving_atom": 80}, {"atoms": "Si2–O6", "group": "O(N)", "length_ang": 1.716, "bond_order": 0.63, "charge": -0.66, "hydrogen_bonds_accepted": 0, "angle_from_the_leaving_atom": 176}], "other_imaginary_modes_counted_as_real_per_cm": ["38i"]}, {"point": "intermediate 2", "what": "an intermediate with the bond broken and a new group on the centre", "molecules": "Ge₂SiH₉NO₂ + GeH₃⁻ + 3 H₂O", "free_energy_at_25_C_kJ_per_mol": {"ωB97M-V": -12.8, "PBE0-D3(BJ)": -1.0, "r²SCAN-D4": -5.2, "LC-ωPBE-D3(BJ)": 11.1, "ωB97M-V in C-PCM": -16.6}, "energy_without_thermal_terms_by_ωB97M-V_kJ_per_mol": -81.0, "centre": "Si2", "centre's_charge": 1.07, "centre's_neighbours": [{"atoms": "Si2–Ge5", "group": "GeH₃, which leaves", "length_ang": 4.135, "bond_order": 0, "charge": -0.36}, {"atoms": "Si2–O1", "group": "OH", "length_ang": 1.65, "bond_order": 0.79, "charge": -0.88, "hydrogen_bonds_accepted": 1, "angle_from_the_leaving_atom": 48}, {"atoms": "Si2–Ge3", "group": "GeH₃", "length_ang": 2.394, "bond_order": 0.93, "charge": 0.18, "angle_from_the_leaving_atom": 74}, {"atoms": "Si2–Ge4", "group": "GeH₃", "length_ang": 2.395, "bond_order": 0.94, "charge": 0.19, "angle_from_the_leaving_atom": 153}, {"atoms": "Si2–O6", "group": "O(N)", "length_ang": 1.692, "bond_order": 0.68, "charge": -0.62, "hydrogen_bonds_accepted": 1, "angle_from_the_leaving_atom": 92}]}, {"point": "saddle 3", "what": "Between the two ends of its descents, H11 moves from O1 to Ge5.", "unstable_mode_per_cm": "1285i", "that_mode_mostly_changes": ["O1–H11", "Ge5–H11"], "free_energy_at_25_C_kJ_per_mol": {"ωB97M-V": 0.3, "PBE0-D3(BJ)": 8.0, "r²SCAN-D4": -6.9, "LC-ωPBE-D3(BJ)": 18.5, "ωB97M-V in C-PCM": -9.6}, "energy_without_thermal_terms_by_ωB97M-V_kJ_per_mol": -61.5, "centre": "Si2", "centre's_charge": 1.1, "centre's_neighbours": [{"atoms": "Si2–Ge5", "group": "GeH₃, which leaves", "length_ang": 4.119, "bond_order": 0, "charge": -0.13}, {"atoms": "Si2–O1", "group": "OH", "length_ang": 1.629, "bond_order": 0.84, "charge": -0.94, "hydrogen_bonds_accepted": 2, "angle_from_the_leaving_atom": 42}, {"atoms": "Si2–Ge3", "group": "GeH₃", "length_ang": 2.398, "bond_order": 0.92, "charge": 0.16, "angle_from_the_leaving_atom": 71}, {"atoms": "Si2–Ge4", "group": "GeH₃", "length_ang": 2.399, "bond_order": 0.91, "charge": 0.14, "angle_from_the_leaving_atom": 134}, {"atoms": "Si2–O6", "group": "O(N)", "length_ang": 1.691, "bond_order": 0.69, "charge": -0.65, "hydrogen_bonds_accepted": 0, "angle_from_the_leaving_atom": 116}], "other_changing_bonds": [{"atoms": "O1–H11", "length_ang": 1.243, "bond_order": 0.38}, {"atoms": "Ge5–H11", "length_ang": 1.852, "bond_order": 0.54}], "other_imaginary_modes_counted_as_real_per_cm": ["33i"]}, {"point": "the products' complex", "molecules": "Ge₂SiH₈NO₂⁻ + GeH₄ + 3 H₂O", "free_energy_at_25_C_kJ_per_mol": {"ωB97M-V": -81.3, "PBE0-D3(BJ)": -61.3, "r²SCAN-D4": -73.3, "LC-ωPBE-D3(BJ)": -70.0, "ωB97M-V in C-PCM": -81.5}, "energy_without_thermal_terms_by_ωB97M-V_kJ_per_mol": -146.7, "centre": "Si2", "centre's_charge": 1.14, "centre's_neighbours": [{"atoms": "Si2–Ge5", "group": "GeH₄, which leaves", "length_ang": 4.331, "bond_order": 0, "charge": 0.39}, {"atoms": "Si2–O1", "group": "O", "length_ang": 1.593, "bond_order": 0.98, "charge": -1.05, "hydrogen_bonds_accepted": 2}, {"atoms": "Si2–Ge3", "group": "GeH₃", "length_ang": 2.414, "bond_order": 0.87, "charge": 0.1}, {"atoms": "Si2–Ge4", "group": "GeH₃", "length_ang": 2.404, "bond_order": 0.89, "charge": 0.14}, {"atoms": "Si2–O6", "group": "O(N)", "length_ang": 1.703, "bond_order": 0.65, "charge": -0.66, "hydrogen_bonds_accepted": 0}]}], "barrier": {"at_25_C_kJ_per_mol": {"ωB97M-V": 40.0, "PBE0-D3(BJ)": 45.4, "r²SCAN-D4": 40.1, "LC-ωPBE-D3(BJ)": 44.5, "ωB97M-V in C-PCM": 38.3}, "range_over_the_methods_kJ_per_mol": 7.1, "that_range_as_percent_of_ωB97M-V's_barrier": 18, "by_ωB97M-V_it_runs": "from the reactants' complex to saddle 1", "its_parts_by_ωB97M-V_kJ_per_mol": {"energy_in_a_vacuum": 14.7, "the_continuum": 20.7, "zero_point_energy": -1.8, "thermal_enthalpy": -3.9, "minus_T_times_entropy": 10.4}, "the_same_rise_by_the_structures'_B3LYP-D4_kJ_per_mol": 54.1}, "rates": [{"celsius": 25, "barrier_by_ωB97M-V_kJ_per_mol": 40.0, "log10_of_the_rate_per_second_with_1_mol_per_L_of_etchant": {"ωB97M-V": 5.8, "PBE0-D3(BJ)": 4.8, "r²SCAN-D4": 5.8, "LC-ωPBE-D3(BJ)": 5.0, "ωB97M-V in C-PCM": 6.1}, "log10_of_the_dilute_rate_constant_from_the_separate_reactants_by_ωB97M-V_L_per_mol_s": 8.7}, {"celsius": 80, "barrier_by_ωB97M-V_kJ_per_mol": 41.3, "log10_of_the_rate_per_second_with_1_mol_per_L_of_etchant": {"ωB97M-V": 6.8, "PBE0-D3(BJ)": 6.0, "r²SCAN-D4": 6.7, "LC-ωPBE-D3(BJ)": 6.1, "ωB97M-V in C-PCM": 7.0}}], "net_reaction": {"about": "That bond's reaction with the neutral reagent, between separate molecules in the continuum with no explicit water, each at 1 mol/L but for water, which is pure. Against eight measured equilibria, ωB97M-V's net reactions are 28 kJ/mol (109%) too favourable for the four in which HF replaces a borate's OH, and 6 (47%) off on average for the rest.", "smiles": "NO + O[Si]([GeH3])([GeH3])[GeH3] >> NO[Si](O)([GeH3])[GeH3] + [GeH4]", "free_energy_at_25_C_kJ_per_mol": {"ωB97M-V": -77.9, "PBE0-D3(BJ)": -57.9, "r²SCAN-D4": -72.9, "LC-ωPBE-D3(BJ)": -66.6, "CCSD(T)": -72.7, "ωB97M-V in C-PCM": -79.3}, "energy_without_thermal_terms_by_ωB97M-V_kJ_per_mol": -72.9}, "other_saddles_or_held_points": {"about": "These are the structures' own B3LYP-D4 energies, with no thermal terms, above the reactants' complex. None is on the paths above.", "list": [{"between": ["the reactants' complex", "an adduct"], "is_a_saddle": true, "energy_kJ_per_mol": 60.0, "changing_bonds_ang": ["Si–O 2.22"]}, {"between": ["intermediate 1", "an adduct"], "is_a_saddle": true, "energy_kJ_per_mol": 68.9, "changing_bonds_ang": ["O–H 1.20", "N–H 1.07", "O–H 1.22", "O–H 1.60"]}]}, "starts_in_the_search": 9852, "doubts": ["Some of these results are doubtful; see the notes after them."], "series": ["Si–GeH₃, with OH or GeH₃ on the centre, in which what changes is the number of GeH₃ groups on the centre", "Si(OH)–GeH₃, with SiH₃ or GeH₃ on the centre, in which what changes is the number of GeH₃ groups on the centre", "M(OH) with three M′H₃ groups, one of which leaves, in which what changes is the elements M and M′", "Si(GeH₃)₂(OH)–GeH₃ with each etchant"], "structures_ang": {"the separate cluster": ["O -1.601 1.310 -0.637", "Si -0.357 0.302 -0.127", "Ge -1.096 -1.977 -0.010", "Ge 0.245 1.088 2.049", "Ge 1.526 0.444 -1.608", "H -1.980 1.153 -1.516", "H -2.286 -2.132 0.962", "H -1.546 -2.491 -1.396", "H 0.051 -2.884 0.485", "H -0.954 1.015 3.019", "H 0.738 2.549 1.998", "H 1.381 0.213 2.617", "H 2.654 -0.492 -1.122", "H 1.140 0.020 -3.042", "H 2.087 1.881 -1.673"], "the reactants' complex": ["O 0.658 0.581 -0.356", "Si 0.084 -0.138 0.978", "Ge 1.692 -0.107 2.769", "Ge -1.890 0.948 1.826", "Ge -0.504 -2.445 0.636", "O 1.307 -0.931 -2.375", "N 0.083 -1.381 -2.957", "O -0.882 2.426 -1.436", "O -2.245 0.097 -2.342", "O 2.952 1.926 -0.150", "H 2.089 1.425 -0.212", "H 1.117 -0.703 4.076", "H 2.160 1.332 3.099", "H 2.968 -0.916 2.429", "H -1.669 2.467 2.031", "H -3.109 0.801 0.884", "H -2.312 0.367 3.198", "H -0.922 -3.116 1.967", "H 0.675 -3.273 0.067", "H -1.687 -2.624 -0.345", "H 0.015 -2.383 -2.750", "H 0.224 -1.317 -3.970", "H -0.268 1.764 -0.993", "H -1.304 2.902 -0.705", "H -1.894 0.958 -2.031", "H -1.427 -0.437 -2.527", "H 1.035 -0.337 -1.606", "H 3.054 2.113 0.795"], "saddle 1": ["O -0.990 -0.158 -1.612", "Si 0.254 -0.857 -0.733", "Ge -0.360 -2.551 0.842", "Ge 1.242 -2.141 -2.552", "Ge 2.169 0.390 -0.012", "O -0.826 0.479 0.950", "N -2.201 0.545 0.569", "O -0.433 2.572 -2.209", "O -0.598 0.319 3.545", "O -0.213 3.001 0.560", "H -1.703 0.171 -0.968", "H -1.865 -2.472 1.193", "H -0.100 -3.997 0.340", "H 0.424 -2.402 2.167", "H 2.416 -3.046 -2.084", "H 1.832 -1.284 -3.709", "H 0.238 -3.108 -3.243", "H 2.460 1.603 -0.926", "H 2.097 0.916 1.440", "H 3.418 -0.525 -0.094", "H -2.565 1.463 0.846", "H -2.717 -0.146 1.124", "H -0.602 1.608 -2.155", "H -0.319 2.825 -1.264", "H -0.679 0.382 2.538", "H -0.706 1.228 3.857", "H -0.373 2.021 0.750", "H 0.701 3.163 0.837"], "intermediate 1": ["O 1.714 0.200 0.142", "Si 0.174 0.011 0.868", "Ge -1.628 1.599 0.668", "Ge -0.267 -1.913 2.254", "Ge 0.998 1.315 2.964", "O -0.403 -0.760 -0.671", "N 0.328 -1.862 -1.220", "O -0.963 0.745 -2.840", "O 1.704 1.555 -2.328", "O -0.687 -2.008 -3.800", "H 2.413 0.528 0.724", "H -2.813 1.236 -0.268", "H -1.095 2.969 0.173", "H -2.239 1.868 2.067", "H -0.770 -3.185 1.515", "H -1.363 -1.556 3.289", "H 0.965 -2.357 3.084", "H 1.011 2.882 2.873", "H 2.466 1.012 3.435", "H 0.178 1.077 4.276", "H 0.191 -2.658 -0.587", "H 1.323 -1.616 -1.163", "H -0.839 0.211 -2.009", "H -1.679 1.364 -2.636", "H 0.781 1.385 -2.614", "H 1.760 1.090 -1.465", "H -0.287 -2.054 -2.885", "H -0.972 -1.079 -3.848"], "saddle 2": ["O -0.972 -0.432 -0.314", "Si 0.435 0.194 -0.989", "Ge 0.574 0.317 -3.367", "Ge 1.521 1.910 0.267", "Ge -1.513 2.629 -1.542", "O 1.429 -1.190 -0.787", "N 1.647 -1.615 0.570", "O -1.495 -3.029 0.591", "O -1.208 -2.520 3.347", "O 0.593 -0.508 2.903", "H -1.721 0.183 -0.307", "H 1.106 1.699 -3.800", "H -0.810 0.120 -4.025", "H 1.521 -0.750 -3.981", "H 2.858 1.445 0.910", "H 0.638 2.446 1.417", "H 1.859 3.104 -0.654", "H -1.430 3.993 -0.723", "H -1.654 3.295 -2.982", "H -3.076 2.387 -1.313", "H 2.662 -1.724 0.651", "H 1.259 -2.563 0.618", "H -1.430 -2.906 1.564", "H -1.313 -2.135 0.232", "H -2.022 -2.150 3.719", "H -0.597 -1.746 3.246", "H 0.963 -0.806 2.024", "H 0.179 0.350 2.723"], "intermediate 2": ["O -0.679 -1.045 -0.438", "Si 0.803 -0.398 -0.106", "Ge 1.817 -1.380 1.828", "Ge 2.120 -0.561 -2.099", "Ge -2.310 -1.542 2.363", "O 0.670 1.217 0.379", "N 0.204 2.163 -0.603", "O -0.541 1.834 2.856", "O -0.457 1.782 -3.324", "O -2.061 -0.469 -2.821", "H -1.268 -1.226 0.371", "H 3.295 -0.942 1.924", "H 1.107 -0.979 3.135", "H 1.785 -2.917 1.704", "H 1.275 -0.969 -3.321", "H 2.813 0.783 -2.404", "H 3.219 -1.626 -1.900", "H -2.124 -0.377 3.451", "H -1.841 -2.706 3.351", "H -3.872 -1.728 2.645", "H 0.873 2.937 -0.543", "H -0.675 2.524 -0.218", "H -1.088 1.048 3.037", "H -0.079 1.612 2.022", "H -0.143 1.854 -2.385", "H 0.330 1.525 -3.829", "H -1.542 0.319 -3.095", "H -1.632 -0.733 -1.980"], "saddle 3": ["O -0.333 0.628 0.250", "Si -0.295 -0.881 -0.361", "Ge -2.418 -1.984 -0.207", "Ge 0.521 -0.842 -2.617", "Ge -2.857 1.498 1.817", "O 0.675 -1.933 0.539", "N 2.094 -1.673 0.510", "O 3.294 0.862 -0.084", "O 1.531 1.337 2.220", "O 1.174 2.450 -1.086", "H -1.345 0.987 0.877", "H -3.518 -1.156 -0.905", "H -2.363 -3.362 -0.905", "H -2.861 -2.218 1.254", "H 0.374 -2.232 -3.279", "H -0.302 0.156 -3.464", "H 2.003 -0.430 -2.734", "H -2.889 2.926 2.487", "H -3.273 0.611 3.053", "H -4.231 1.534 1.043", "H 2.500 -2.493 0.047", "H 2.381 -1.741 1.491", "H 2.634 1.425 -0.544", "H 2.851 -0.017 0.006", "H 0.815 1.071 1.601", "H 2.321 1.285 1.648", "H 0.547 1.835 -0.627", "H 0.968 2.358 -2.028"], "the products' complex": ["O -0.900 0.202 0.771", "Si 0.080 -1.019 0.476", "Ge 2.096 -0.361 -0.677", "Ge -0.976 -2.842 -0.681", "Ge -1.049 1.620 -2.768", "O 0.591 -1.858 1.866", "N 1.409 -1.093 2.774", "O -3.454 -0.018 0.143", "O 2.117 1.676 2.465", "O -0.048 2.653 0.966", "H -0.013 2.563 -2.134", "H 2.234 1.164 -0.886", "H 3.379 -0.828 0.057", "H 2.161 -0.999 -2.088", "H -2.125 -3.478 0.139", "H -1.587 -2.393 -2.028", "H 0.021 -3.982 -1.007", "H -1.190 1.960 -4.264", "H -2.410 1.810 -2.078", "H -0.587 0.163 -2.619", "H 2.256 -1.656 2.899", "H 0.914 -1.136 3.670", "H -3.511 0.343 -0.754", "H -2.482 0.067 0.380", "H 1.401 2.088 1.932", "H 1.862 0.723 2.517", "H -0.393 1.707 0.856", "H 0.204 2.926 0.072"]}, "notes_on_the_results": {"doubts": ["For saddle 2: the surface is so flat that the vibrations don't confirm it as a saddle."]}, "run_times": ["search by a learned potential (OrbMol-v2) plus a model of solvation (28 atoms): 759 s on 32 vCPUs (AMD EPYC).", "convergence of saddles, with the descents to their ends, by B3LYP-D4 in C-PCM water, in PySCF, 5 runs (28 atoms): 830 to 1,699 s each on 16 vCPUs (AMD EPYC).", "relaxation of the lowest candidates by B3LYP-D4 in C-PCM water, in PySCF, 4 runs (28 atoms): 650 to 798 s each on 16 vCPUs (AMD EPYC, Intel Xeon).", "vibrations by B3LYP-D4 in C-PCM water, in PySCF, 7 runs (28 atoms): 576 to 2,501 s each on 32 vCPUs (AMD EPYC).", "def2-TZVPD single points in PySCF, in four functionals in SMD water, and in ωB97M-V also in C-PCM and a vacuum, 9 runs (28 atoms): 584 to 749 s each on 8 vCPUs (AMD EPYC, Intel Xeon).", "search by a learned potential (OrbMol-v2) plus a model of solvation, 3 runs (13 to 15 atoms): 23 to 217 s each on 16 vCPUs (AMD EPYC).", "relaxation of the lowest candidates by B3LYP-D4 in C-PCM water, in PySCF, 2 runs (15 atoms): 36 to 213 s each on 8 vCPUs (AMD EPYC).", "vibrations by B3LYP-D4 in C-PCM water, in PySCF, 2 runs (15 atoms): 183 to 199 s each on 16 vCPUs (AMD EPYC, Intel Xeon).", "relaxation of the lowest candidates by B3LYP-D4 in C-PCM water, in PySCF, 3 runs (5 to 13 atoms): 22 to 147 s each on 4 vCPUs (AMD EPYC).", "vibrations by B3LYP-D4 in C-PCM water, in PySCF, 3 runs (5 to 13 atoms): 15 to 181 s each on 4 vCPUs (AMD EPYC).", "search by a learned potential (OrbMol-v2) plus a model of solvation, 2 runs (5 atoms): 15 to 72 s each on 4 vCPUs (AMD EPYC).", "def2-TZVPD single points in PySCF, in four functionals in SMD water, and in ωB97M-V also in C-PCM and a vacuum, 5 runs (5 to 15 atoms): 25 to 335 s each on 4 vCPUs (AMD EPYC, Intel Xeon)."]}